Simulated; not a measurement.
{"formula": "IrO2H5Cl6", "space_group": "C2/c", "property": "Mössbauer parameters", "of": {"nucleus": "193Ir"}, "method": {"name": "r²SCAN+rVV10", "program": "dft", "known_error": "These runs use the DFT code's usual PAW data, as the ground state did."}, "notes": ["The hyperfine field rests on the calculated magnetic order, leaves out its orbital and dipolar parts, which can be as large, and isn't given as a value. It has hardly been tested at this nucleus, and may be several times off.", "Spin–orbit coupling is left out, which can move the gradients at and beside Ir. In our tests it moved some heavy elements' by next to nothing, and Bi's in Bi₂Se₃ by over half.", "The gradients are those of the magnetic state, whose order, uneven filling of the orbitals or slight distortion can give a site a gradient or an asymmetry that the structure's symmetry forbids.", "The gradient at Ir depends on how its open d shell is filled, which spin–orbit coupling, left out here, can change. In our tests on four salts of Fe with nearly degenerate d orbitals, the splittings were mostly 1.6 to 3 times too large.", "The remaining notes are on the crystal's structure and ground state.", "Without a U, the gap in r²SCAN+rVV10 of a compound with moments on an open d shell can be several times too narrow.", "The magnetic orders were compared without spin–orbit coupling, which is strong on Ir, and can change which is lowest.", "r²SCAN+rVV10 can choose the wrong magnetic order, or give one to a crystal that really has none."], "caution": "The crystal's structure or ground state is in some doubt; see the notes after the results.", "values": {"sites": {"Ir": {"isomer_shift_mm_per_s": -0.32, "quadrupole_splitting_mm_per_s": 4.37, "Vzz_1e21_V_per_m2": 26.4, "asymmetry": 0.67, "Vzz_axis": "at 26° to its shortest bond (to Cl)", "contact_hyperfine_field_T": null}}}, "structure": {"cell": {"a": 11.419, "b": 6.691, "c": 13.119, "beta": 118.97}, "sites": [["Ir", "4c", 0.25, 0.25, 0], ["O", "8f", 0.014, 0.2083, 0.1655], ["H", "4e", 0, 0.2202, 0.25], ["H", "8f", 0.0672, 0.1945, 0.4097], ["H", "8f", 0.0771, 0.2995, 0.1591], ["Cl", "8f", 0.025, 0.2929, 0.8931], ["Cl", "8f", 0.2173, 0.0465, 0.5747], ["Cl", "8f", 0.2489, 0.0739, 0.8475]], "relaxed_in": "r²SCAN+rVV10", "starting_structure": "a guess, made by putting other elements into another crystal's structure, and relaxing or resizing it with learned potentials"}, "ground_state": {"method": "r²SCAN+rVV10", "program": "dft", "energy_above_hull_meV_per_atom": 0, "magnetic_order": "antiferromagnetic"}, "notes_on_the_results": {"notes": ["The parameters are for atoms at rest. Velocities are for the γ ray of 73 keV. The splitting has the sign of eQVzz, for the ground level's tabulated quadrupole moment Q of +751 mb (Stone, IAEA, INDC(NDS)-0833, 2021).", "At Ir the calculation gives a contact hyperfine field of size 40.8 T.", "By Löwdin's projections in the DFT code, Ir's d orbitals hold 7.22 electrons, and dxy + dx²−y² − (dxz + dyz)/2 − dz² is +0.39, with z along the axis of Vzz. These counts move charge from anions to cations, so they compare only between sites with like neighbours, and to about 0.03 electron. A positive imbalance makes Vzz more positive, but uneven p orbitals, which aren't counted, often outweigh it.", "The isomer shift is against Ir metal, from the density at the nucleus by a straight line that is fitted to the measured shifts of 7 sites. So few sites make the known error itself unsure, and five of them are complex ions, which we calculated in salts of our own choice.", "The remaining notes are on the crystal's structure and ground state.", "The ground state's band edges weren't searched for again with spin–orbit coupling, so its gap with that may be too wide.", "By the formula's charges, its Ir has four 5d electrons, and in an octahedron spin–orbit coupling usually leaves such an ion with no moment (J = 0). So the real crystal may well have no moments on Ir, and no order of them. In our tests K₂OsBr₆ and Ba₂YIrO₆ kept their moments even with the coupling, though both are really non-magnetic (Warzanowski et al., doi:10.1103/PhysRevB.108.125120, 2023; and Hammerath et al., arXiv:1707.06027, 2017)."]}, "run_times": {"this_property": ["r²SCAN+rVV10 single point with electric field gradients (56 atoms, 120 k-points, spin-polarised): 3.1 min on 16 vCPUs (Intel Xeon).", "r²SCAN+rVV10 single point (56 atoms, 120 k-points, spin-polarised): 4.6 min on 16 vCPUs (Intel Xeon).", "Together these used 2.0 vCPU-hours."]}}